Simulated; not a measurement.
{"formula": "Fe3Zn4", "space_group": "I4/mmm", "property": "Bader charges", "method": {"name": "r²SCAN, with Bader's analysis of the density", "program": "our DFT code", "known_error": "In our tests on over 100 crystals, our DFT code's and VASP's mean charges of an element differed by 0.01 e in the median, and by about 0.3 e at most, in perchlorates, where our DFT code's match a calculation with all the electrons."}, "notes": ["A Bader charge is not an oxidation state: in a salt it's usually smaller, and in an alloy it also counts how the atoms share the space.", "Our own script averages the atoms' charges, and gives any maximum of the density on a bond between two like atoms of a non-metal or metalloid to those atoms.", "Electrons between the atoms, as in an electride, count as an atom's unless the density has a maximum there.", "The remaining notes are on the crystal's structure and ground state.", "r²SCAN puts the magnetic metals Cr, Fe and Co too low in energy beside many of their compounds, so one that has been made can seem unstable, most of all where that element is among its competing phases.", "r²SCAN can give a metal moments that are too large, or that the real one lacks, and can choose the wrong order."], "caution": "The crystal's structure or ground state is in some doubt; see the notes after the results.", "structure": {"cell": {"a": 2.565, "c": 27.443}, "sites": [["Fe", "2a", 0, 0, 0], ["Fe", "4e", 0, 0, 0.2854], ["Zn", "4e", 0, 0, 0.1445], ["Zn", "4e", 0, 0, 0.4303]], "relaxed_in": "r²SCAN", "starting_structure": "a calculated one from the Alexandria database"}, "values": {"mean_charges_e": {"Fe": 0.09, "Zn": -0.07}, "mean_basin_volumes_Å3": {"Fe": 12.5, "Zn": 13.2}}, "ground_state": {"method": "r²SCAN", "program": "our DFT code", "energy_above_hull_meV_per_atom": 30, "magnetic_order": "ferromagnetic", "kind_of_order_is_decided_in_this_method": false}, "notes_on_the_results": {"notes": ["The remaining notes are on the crystal's structure and ground state.", "The crystal's relaxation moved far from the starting structure.", "The magnetic order is undecided, since the lowest states are too close to rank with confidence."]}, "run_times": {"this_property": ["Our DFT code, r²SCAN single point with Bader charges (7 atoms, 968 k-points, spin-polarised): 1.9 min on 4 vCPUs (Intel Xeon)."]}}